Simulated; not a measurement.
{"formula": "CrPO4·H2O", "space_group": "C2/c", "property": "orbital make-up of the electronic states", "method": {"name": "r²SCAN+U (U = 1 eV on Cr), with Löwdin's projections of the states", "program": "our DFT code", "known_error": "In our tests on eleven compounds of Cr to Ni, VASP's U, which acts on other orbitals than our DFT code's, gave the d states 1 to 9 points more of the valence edge, in one made the lowest empty state another band's, and moved the d states' centre up by up to 0.4 eV and the anion's p down by up to 0.6 in the five where those were compared, while another choice of orbitals often changes a share by 10 to 60% of itself."}, "notes": ["Our DFT code projects the states on free atoms' orbitals, made orthogonal by Löwdin's method, and our own script averages over energy, so counts and shares are approximate.", "A shell's centre is the mean energy of the middle 80% of its filled states, over all its element's atoms, and its marks are the means around their 10% and 90% points. Its count includes its share of the bonds, so a formally empty shell has one too.", "What a shell has below the lowest energy that is counted, as in the 2s bands of N, O and F, is left out, so its count can be short.", "Energies are from the valence-band top, and states are counted down to −12 eV. A shell may have gaps between its marks, so its centre is a mean and needn't be a level. Weight in a distant band can pull a mark far out, and the centre too.", "The U lowers the filled states of the shell that it acts on and raises the empty ones, so these figures depend on its size.", "The shares of the highest filled and the lowest empty state are means over any states that are degenerate with them. Those within 0.3 eV can differ, since a flatter band nearby can outweigh that state.", "The rest of the states lies in shells that aren't named, such as most elements' outer s, or in no orbital, as between the atoms. Most metals' empty p shells aren't projected on, so their neighbours' counts and shares take in part of that weight.", "The remaining notes are on the crystal's structure and ground state.", "In our tests on oxides, the gap in r²SCAN with a U missed measured ones by 0.5 eV on average, and was about as often too wide as too narrow.", "r²SCAN+U can choose the wrong magnetic order, or give one to a crystal that really has none."], "structure": {"cell": {"a": 6.562, "b": 7.768, "c": 7.283, "beta": 116.18}, "sites": [["Cr", "4c", 0.25, 0.25, 0], ["H", "8f", 0.0928, 0.0445, 0.7005], ["P", "4e", 0, 0.4185, 0.25], ["O", "4e", 0, 0.8786, 0.25], ["O", "8f", 0.0212, 0.3086, 0.0864], ["O", "8f", 0.2148, 0.4661, 0.8476]], "relaxed_in": "r²SCAN+U (U = 1 eV on Cr)", "starting_structure": "a guess, made by putting other elements into another crystal's structure, and relaxing or resizing it with learned potentials"}, "values": {"filled_shells": {"Cr 3d": {"electrons_per_atom": 4.0, "centre_eV": -2.68, "lower_mark_eV": -6.4, "upper_mark_eV": -0.6}, "H 1s": {"electrons_per_atom": 0.4, "centre_eV": -8.64, "lower_mark_eV": -9.7, "upper_mark_eV": -5.2}, "P 3p": {"electrons_per_atom": 1.0, "centre_eV": -5.93, "lower_mark_eV": -7.1, "upper_mark_eV": -2.9}, "O 2p": {"electrons_per_atom": 5.0, "centre_eV": -4.23, "lower_mark_eV": -8.0, "upper_mark_eV": -1.5}}, "shares_within_0.3_eV_of_the_valence_band_top_percent": {"O 2p": 56, "Cr 3d": 41, "the rest": 2}, "shares_within_0.3_eV_of_the_conduction_band_bottom_percent": {"Cr 3d": 74, "O 2p": 15, "the rest": 10}, "shares_of_the_highest_filled_state_percent": {"O 2p": 55, "Cr 3d": 42, "the rest": 2}, "shares_of_the_lowest_empty_state_percent": {"Cr 3d": 76, "O 2p": 12, "P 3p": 1, "the rest": 12}, "other_spins_edge_below_the_valence_band_top_eV": 0.95, "other_spins_edge_above_the_conduction_band_bottom_eV": 1.04, "top_and_bottom_have_opposite_spins": false}, "ground_state": {"method": "r²SCAN+U", "program": "our DFT code", "energy_above_hull_meV_per_atom": 0, "magnetic_order": "ferromagnetic"}, "run_times": {"this_property": ["Our DFT code, r²SCAN+U single point with density of states (18 atoms, 144 k-points, 1,296-point k-mesh for the density of states, spin-polarised): 75 s on 16 vCPUs (Intel Xeon)."]}}